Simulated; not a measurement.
{"formula": "Cu", "space_group": "Fm-3m", "property": "the elastic constants, and the bulk, shear and Young's moduli", "method": {"name": "small strains, starting from the crystal as relaxed in BEEF-vdW", "program": "VASP 6.6.1", "run_in": "BEEF-vdW", "as_run": ["VASP strained the relaxed crystal, in BEEF-vdW."], "in_general": "The cell is strained slightly along each independent direction, its atoms are relaxed, and the elastic constants are read from the stresses, in the ground state's own method and magnetic order. The moduli are Hill's means for a dense polycrystal at 0 K. They say how a perfect crystal gives at first, and nothing of when it yields or breaks. Our DFT code, VASP or ABINIT gives the forces and stresses, and our own scripts fit the constants to them. Outside our DFT code they also relax the atoms, and they correct VASP's stress for its cutoff."}, "notes": ["VASP strained the relaxed crystal, in BEEF-vdW."], "values": {"bulk_modulus_in_GPa": 122, "shear_modulus_in_GPa": 45, "Young's_modulus_in_GPa": 121}, "structure": {"cell": {"a": 3.67}, "sites": [["Cu", "4a", 0, 0, 0]], "relaxed_in": "BEEF-vdW", "starting_structure": "a measured one from the Crystallography Open Database"}, "notes_on_the_results": {"notes": ["Elastic constants in GPa (atoms relaxed under strains of about 2%): C₁₁ = 153, C₁₂ = 106, C₄₄ = 70.2.", "A polycrystal, by Hill's mean: bulk modulus 122 GPa, shear modulus 45.3 GPa, Young's modulus 121 GPa, Poisson's ratio 0.33."]}, "run_times": {"this_calculation": ["The learned potential PET-OMat, finite-difference Hessian to precondition DFT's relaxation, 2 runs (1 atom): 1 s each on 4 vCPUs (AMD EPYC).", "VASP, BEEF-vdW relaxation in a fixed cell for the elastic constants, 2 runs (1 atom, 31×31×31 k-mesh, 1 step): 73 s to 1.8 min each on 16 vCPUs.", "Together these used 48 vCPU-minutes."]}}